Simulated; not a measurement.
{"formula": "PbY2I2", "space_group": "R-3m", "property": "band gap", "method": {"name": "HSE06, without phonons or spin–orbit coupling, but for the values that name the coupling", "program": "dft", "known_error": "In our tests on ten halides of Tl or Pb, HSE06 without spin–orbit coupling missed the measured gap by 0.3 eV on average, either way."}, "notes": ["The change that spin–orbit coupling makes to the gap is from HSE06 made self-consistent with it.", "In our tests on five halides of Tl or Pb, HSE06's gap with the coupling was 0.4 to 1.0 eV narrower than the measured one.", "Coordinates of k are in the reciprocal axes of the conventional cell."], "caution": "Some of these results are doubtful; see the notes after them.", "structure": {"cell": {"a": 4.389, "c": 31.817}, "sites": [["Pb", "3a", 0, 0, 0], ["Y", "6c", 0, 0, 0.3866], ["I", "6c", 0, 0, 0.2198]], "relaxed_in": "r²SCAN+rVV10", "starting_structure": "a calculated one, made by putting other elements into a structure from the Materials Project or the Crystallography Open Database and relaxing it with the learned potential PET-OMat"}, "values": {"band_gap_eV": 0.39, "gap_type": "indirect", "valence_top_at": "Γ", "conduction_bottom_at": "zone-boundary point k = (0, 0.5, 1)", "least_direct_gap_eV": 0.99, "least_direct_gap_at": "zone-boundary point k = (0.5, 0, 0.5)", "band_gap_with_spin_orbit_eV": 0.0}, "ground_state": {"method": "r²SCAN+rVV10", "program": "dft", "energy_above_hull_meV_per_atom": 0, "band_gap_eV": 0.25, "band_gap_with_spin_orbit_eV": 0.0, "magnetic_order": "none"}, "notes_on_the_results": {"notes": ["With the coupling, any gap is under 0.05 eV.", "The remaining notes are on the crystal's structure and ground state.", "Spin–orbit coupling takes the ground state's density of states at the Fermi level from 0.00 to 0.09 per eV per atom."]}, "run_times": {"this_property": ["HSE06 single point with band energies, 2 runs (5 atoms, 100 k-points): 13 s (bands at 2 k-points) and 30 s (bands at 6 k-points) on 16 vCPUs.", "HSE06+SOC single point with band energies (5 atoms, 100 k-points, bands at 1 k-point): 1.7 min on 16 vCPUs (Intel Xeon).", "Together these used 39 vCPU-minutes."]}}